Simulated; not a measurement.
{"formula": "Na2Ba6Nb2O9(PO4)2", "space_group": "P-3m1", "property": "dielectric response", "method": {"name": "r²SCAN perturbation theory, at 0 K", "program": "dft"}, "notes": ["The indices and the reflectance, at normal incidence, hold well below the gap and above the vibrations, and the polarisability is by Clausius and Mossotti's relation. A single permittivity is a mean over directions, and the single index and the reflectance follow from the mean electronic permittivity. The principal indices are listed lowest first, and the birefringence is their spread.", "Tensors have x along a and y in the plane of a and b, and a Born tensor is that of the atom at its site's listed position, with a row for each direction of the field. An element's sites are numbered in the structure's order.", "The listed frequencies are harmonic, at Γ and transverse, with each degenerate set given once, and a negative one is imaginary. Stability away from Γ wasn't calculated.", "The remaining notes are on the crystal's structure and ground state.", "In a wide-gap oxide of Ti, V, Nb, Ta, Mo or W, the gap in r²SCAN is typically 0 to 15% below the measured edge of absorption, by our tests."], "caution": "Some of these results are doubtful; see the notes after them.", "values": {"static_permittivity": null, "electronic_permittivity": 3.55, "ionic_permittivity": null, "refractive_index": 1.88, "principal_refractive_indices": [1.868, 1.89, 1.89], "birefringence": 0.022, "reflectance_below_the_gap": 0.094, "electronic_polarisability_Å3_per_formula_unit": 46.9, "static_permittivity_tensor": null, "electronic_permittivity_tensor": [[3.57, 0, 0], [0, 3.57, 0], [0, 0, 3.49]], "born_charges_e": [{"site": "Na", "mean": 1.25, "tensor": [[1.23, 0, 0], [0, 1.23, 0], [0, 0, 1.28]]}, {"site": "Ba1", "mean": 2.59, "tensor": [[3.07, 0, 0], [0, 3.07, 0], [0, 0, 1.63]]}, {"site": "Ba2", "mean": 2.86, "tensor": [[2.77, 0, 0], [0, 2.77, 0], [0, 0, 3.04]]}, {"site": "Ba3", "mean": 2.63, "tensor": [[2.78, 0, 0], [0, 2.78, 0], [0, 0, 2.32]]}, {"site": "Ba4", "mean": 2.8, "tensor": [[2.33, 0, 0], [0, 2.33, 0], [0, 0, 3.75]]}, {"site": "Nb", "mean": 5.84, "tensor": [[6.35, 0, 0], [0, 6.35, 0], [0, 0, 4.82]]}, {"site": "P", "mean": 3.35, "tensor": [[3.09, 0, 0], [0, 3.09, 0], [0, 0, 3.89]]}, {"site": "O1", "mean": -1.91, "tensor": [[-1.25, 0, 0], [0, -1.25, 0], [0, 0, -3.24]]}, {"site": "O2", "mean": -2.72, "tensor": [[-1.85, 0, 0], [0, -4.06, -1.49], [0, -1.01, -2.24]]}, {"site": "O3", "mean": -2.3, "tensor": [[-2.64, 0.41, -0.5], [0.41, -2.17, 0.29], [-0.41, 0.24, -2.09]]}, {"site": "O4", "mean": -1.9, "tensor": [[-2.12, 0.32, -0.13], [0.32, -1.75, 0.07], [-0.23, 0.13, -1.84]]}], "infrared_active_frequencies_cm-1": [-20, 60, 81, 98, 100, 104, 109, 121, 130, 141, 151, 181, 196, 250, 254, 259, 388, 392, 399, 417, 484, 543, 558, 628, 646, 804, 919, 972, 1102], "permittivity_that_each_adds": null, "other_optical_frequencies_cm-1": [29, 67, 88, 100, 103, 132, 134, 136, 143, 145, 154, 182, 214, 222, 235, 280, 291, 346, 399, 438, 550, 586, 630, 799, 923, 975, 1074], "highest_polar_longitudinal_frequency_cm-1": 1139}, "structure": {"cell": {"a": 5.821, "c": 14.571}, "sites": [["Na", "2c", 0, 0, 0.2537], ["Ba", "1a", 0, 0, 0], ["Ba", "1b", 0, 0, 0.5], ["Ba", "2d", "1/3", "2/3", 0.157], ["Ba", "2d", "1/3", "2/3", 0.681], ["Nb", "2d", "1/3", "2/3", 0.9122], ["P", "2d", "1/3", "2/3", 0.3951], ["O", "2d", "1/3", "2/3", 0.4999], ["O", "3e", 0.5, 0, 0], ["O", "6i", 0.1767, 0.8233, 0.8395], ["O", "6i", 0.1891, 0.8109, 0.3568]], "relaxed_in": "r²SCAN", "starting_structure": "a measured one from the Crystallography Open Database"}, "ground_state": {"method": "r²SCAN", "program": "dft", "energy_above_hull_meV_per_atom": 0, "magnetic_order": "none"}, "notes_on_the_results": {"notes": ["The static permittivity is too unsure to count as a result. A polar vibration, at 20i cm⁻¹, is too near zero to tell whether the crystal would distort, since for such a vibration a real frequency under 21 cm⁻¹ can't be told from an imaginary one. From the electrons and the real vibrations alone, the static permittivity would be 29.7 in the plane of a and b and 13.3 along c, with a mean of 24.2. That leaves out a polar vibration that came out imaginary or at zero, so a real crystal's value may be far higher for a field along that vibration's dipole.", "The lowest optical vibration's kinetic energy is 65% Ba and 34% O, and the highest one's 59% O and 41% P.", "By site, the lowest vibration's kinetic energy is 61% Ba2, 18% O1 and 12% O4.", "The structure's symmetry forbids piezoelectricity."], "on_the_method": {"known_error": "In our tests against measurements, in r²SCAN, electronic permittivities under 5, in transition metals' compounds, were typically 10% off (4 crystals)."}}, "run_times": {"this_property": ["r²SCAN DFPT Γ-point phonons, permittivity and Born charges with their ground state (29 atoms, 36 k-points, further k-points of its own for the field's response): 62 s on 16 vCPUs (AMD EPYC)."]}}